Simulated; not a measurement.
{"material": "amorphous SiO₂/largely crystalline HfO₂ with an oxide layer of 50% Ga and 50% Mo", "family": "dipole layers between amorphous silica and largely crystalline hafnia", "design": {"dopant": "Ga", "codopant": "Mo", "share": 50}, "added_cations_1e14_per_cm2": {"Ga": 3.63, "Mo": 3.63}, "method": "Learned potentials made this structure. NEP89 quenched the two films, and PET-MAD relaxed them, and then, with every mass set to 25 u, melted the middle of the stack at 5000 K, held it at 3200 K for 4.5 ps, cooled it to 1400 K in 9 ps and then to 100 K, and relaxed it. r²SCAN at 500 eV (PAW, Γ point, dipole correction) then relaxed it for up to 12 steps, towards 0.12 eV/Å. Atoms tagged 0 stayed where the potentials put them, and those tagged 2 moved as one body. The undoped stacks' and crystalline oxides' values were calculated beforehand in the DFT code, with the same PAW files. A threshold shift is the vacuum step of a blank, which is the same stack with a layer of HfO₂, less this stack's.", "check_against_measurements": "This method missed its check: for six elements, differences between mean shifts were 0.32 V off, where 0.25 was allowed and predicting no change gives 0.44. That supports a large change's direction, and not its size. The other quantities are unchecked. No measured shift was compared for Ga. No measured shift was compared for Mo.", "limits": "There is no silicon channel, gate metal or fixed charge, and the layer was put at the interface by hand. The potentials have no explicit long-range electrostatics. PET-MAD's energies favour large dipoles more than r²SCAN's do, so it probably exaggerates differences between layers. The slab's free faces can set its gap. The melt's height is fixed by an assumed volume for each oxide, which the added thickness mostly repeats.", "note": "This is one small glass. Its step scatters from glass to glass by 0.6 to 1.2 V, depending on the layer, so only the mean of many is a prediction. A state's shares are as the DFT code divides it among the atoms, and another division would give other shares.", "zero_of_the_shifts": "The blank only adds HfO₂ to HfO₂, which should shift nothing, yet its vacuum step lies 0.26 ± 0.05 V from that of the stack with no layer, for an unknown cause. So the zero of these shifts is unsure by about that much, and those from the blank were mostly more negative than the measured ones.", "threshold_shift_of_all_cells_V": {"mean": -0.004, "standard_error": 0.075, "cells": 128, "mean_from_the_stack_with_no_layer": 0.261}, "r2SCAN": {"vacuum_step_hafnia_less_silica_eV": -1.816, "slab_gap_eV": 2.647, "highest_filled_state_shares": {"Si": 0.0, "O": 0.95, "Hf": 0.05, "Ga": 0.0, "Mo": 0.0}, "lowest_empty_state_shares": {"Si": 0.01, "O": 0.39, "Hf": 0.01, "Ga": 0.02, "Mo": 0.57}, "threshold_shift_V": -0.036, "largest_force_left_eV_per_angstrom": 0.12, "dopants": {"Ga": {"effective_coordination_number": 4.38, "oxygen_bond_angstrom": 1.885, "share_of_its_oxygens_on_Si": 0.28, "share_of_its_oxygens_on_Hf": 0.5}, "Mo": {"effective_coordination_number": 4.01, "oxygen_bond_angstrom": 1.782, "share_of_its_oxygens_on_Si": 0.06, "share_of_its_oxygens_on_Hf": 0.41}}, "Si_O_Si_bridges": 45, "oxygens_on_one_Si": 6, "O_O_bonds": 0}, "structure_from_the_learned_potentials": {"cell_angstrom": [10.5, 10.5, 30.0], "elements": "Si Si Si O O O O O Si O O O O O O O O O Si O Si O O O Si O O O O O Si O Si O O Si Si O Si Si Si O O O Si O O O Si O O Si O Si Si O O O O O O O O Si O O O Si Si O Si Si Hf O O Hf Hf O Hf O O O O O O Hf O Hf O Hf Hf O O Hf Hf O O O O Hf O O Hf O O O O Hf Hf Hf O Hf O O O O O Hf O O O O O Hf O Hf Hf O Hf O O O Hf O Hf O O O O O Hf O O O O O O O O Ga Mo Ga O O O Ga Ga O Mo O Mo O O O Mo O O O O O", "tags": "10100011001001011011010010101011010110001111011001101101000110010101100012212221222112122222121212221112112111221111212111212122111122222121112111111111111111111111111111", "positions_angstrom": [[4.815, 8.177, 11.505], [5.356, 6.507, 6.055], [5.477, 1.746, 9.362], [4.18, 5.397, 5.894], [1.628, 4.806, 5.822], [1.114, 8.47, 7.989], [5.125, 2.828, 10.493], [4.442, 5.697, 14.865], [8.049, 5.33, 6.266], [6.78, 2.412, 8.719], [9.42, 1.064, 13.174], [6.089, 2.103, 6.202], [2.906, 4.525, 8.118], [3.03, 3.396, 11.853], [0.042, 10.028, 6.19], [8.629, 3.194, 11.724], [5.374, 4.461, 12.632], [6.75, 5.894, 5.461], [3.006, 5.582, 9.365], [5.554, 9.407, 12.255], [1.043, 8.726, 6.396], [5.449, 7.934, 10.028], [2.514, 9.02, 5.837], [9.442, 9.755, 8.523], [0.368, 1.709, 9.8], [4.476, 9.098, 7.741], [3.234, 8.433, 11.225], [7.927, 3.803, 6.775], [1.756, 9.84, 12.725], [8.487, 1.21, 6.972], [9.665, 4.143, 10.926], [1.743, 1.393, 10.702], [0.017, 8.71, 9.146], [10.478, 4.97, 12.071], [3.513, 2.834, 6.181], [2.652, 1.821, 12.026], [8.63, 1.566, 11.865], [0.571, 7.324, 5.736], [4.574, 1.642, 6.554], [4.758, 7.742, 8.575], [4.464, 3.996, 11.37], [9.521, 1.081, 10.545], [5.614, 0.345, 10.127], [4.114, 1.05, 12.186], [0.358, 5.767, 6.175], [0.197, 3.306, 9.988], [0.845, 9.364, 10.353], [5.62, 6.753, 7.637], [9.351, 6.058, 8.701], [1.784, 5.695, 10.42], [8.864, 5.051, 9.856], [4.083, 9.208, 6.16], [4.266, 5.206, 10.322], [1.304, 5.909, 11.984], [9.804, 0.37, 7.394], [9.712, 7.39, 9.538], [4.896, 7.964, 5.435], [0.142, 5.61, 7.796], [4.504, 1.344, 8.159], [7.067, 1.103, 12.034], [4.931, 6.99, 12.57], [0.369, 1.413, 8.099], [4.37, 0.25, 5.736], [5.454, 5.815, 13.536], [9.456, 5.36, 5.44], [0.835, 7.472, 12.063], [3.315, 7.041, 8.741], [1.69, 8.724, 11.551], [5.6, 0.439, 11.744], [8.207, 6.273, 7.587], [3.06, 4.377, 6.494], [7.349, 2.369, 7.183], [4.919, 5.538, 16.938], [9.872, 5.175, 24.508], [6.375, 7.982, 24.564], [4.703, 4.981, 20.529], [1.125, 9.133, 24.133], [9.874, 10.425, 24.509], [8.123, 3.882, 24.137], [4.288, 0.977, 18.799], [1.124, 7.663, 22.742], [1.122, 5.138, 22.55], [2.872, 5.175, 24.504], [2.337, 5.772, 13.197], [1.288, 5.441, 15.686], [2.874, 1.299, 23.034], [2.014, 3.62, 19.733], [8.126, 9.132, 24.137], [6.371, 2.732, 24.565], [6.373, 1.296, 23.039], [1.123, 3.883, 24.132], [8.121, 2.411, 22.751], [6.47, 1.023, 20.561], [2.874, 6.549, 23.034], [8.133, 10.153, 20.37], [4.632, 10.388, 22.551], [6.293, 6.337, 20.892], [2.875, 7.985, 24.559], [4.629, 5.139, 22.552], [4.624, 3.882, 24.134], [2.836, 1.027, 20.88], [8.156, 3.051, 19.031], [1.056, 5.207, 20.459], [8.124, 7.662, 22.748], [7.945, 8.711, 18.914], [4.692, 8.73, 18.779], [8.123, 5.136, 22.554], [6.202, 2.456, 18.897], [8.207, 4.739, 20.395], [0.001, 10.319, 17.402], [4.626, 7.663, 22.746], [9.871, 1.296, 23.037], [4.344, 3.236, 19.574], [9.138, 0.696, 15.992], [10.104, 3.247, 15.106], [10.032, 3.781, 20.506], [8.123, 10.386, 22.554], [2.844, 7.775, 18.643], [6.373, 5.173, 24.511], [6.318, 9.021, 20.721], [1.1, 6.666, 18.997], [3.863, 10.394, 14.844], [1.122, 10.388, 22.55], [9.656, 7.509, 19.037], [9.877, 7.984, 24.56], [6.346, 7.553, 19.229], [4.627, 9.133, 24.135], [1.121, 2.412, 22.743], [1.252, 10.203, 20.429], [2.85, 8.933, 20.549], [6.349, 6.856, 17.055], [9.83, 1.002, 20.985], [6.375, 6.546, 23.038], [4.624, 2.413, 22.745], [9.873, 6.548, 23.036], [6.374, 10.423, 24.513], [2.875, 10.425, 24.503], [1.042, 0.414, 15.564], [2.872, 2.735, 24.558], [10.05, 8.991, 20.367], [4.603, 10.116, 20.366], [10.337, 4.301, 17.738], [9.874, 2.734, 24.562], [9.815, 6.289, 20.903], [9.981, 8.482, 17.292], [4.6, 6.141, 18.881], [8.998, 6.039, 15.908], [2.906, 6.045, 20.928], [8.104, 6.155, 18.976], [7.481, 7.099, 15.614], [2.275, 10.018, 14.483], [2.662, 6.445, 14.915], [5.726, 3.836, 17.45], [1.001, 1.307, 18.911], [2.751, 2.658, 17.262], [9.772, 2.194, 19.514], [0.147, 1.699, 14.29], [1.868, 1.676, 13.483], [10.238, 4.75, 16.094], [6.41, 3.832, 20.563], [7.385, 0.226, 15.989], [3.201, 6.809, 16.842], [6.617, 1.051, 14.748], [6.875, 6.166, 14.178], [2.839, 2.214, 18.889], [7.394, 8.938, 15.601], [6.656, 0.853, 17.502], [9.107, 0.525, 18.679], [1.686, 9.422, 18.349], [2.137, 8.296, 14.858]]}, "structure_after_r2SCAN": {"cell_angstrom": [10.5, 10.5, 30.0], "elements": "Si Si Si O O O O O Si O O O O O O O O O Si O Si O O O Si O O O O O Si O Si O O Si Si O Si Si Si O O O Si O O O Si O O Si O Si Si O O O O O O O O Si O O O Si Si O Si Si Hf O O Hf Hf O Hf O O O O O O Hf O Hf O Hf Hf O O Hf Hf O O O O Hf O O Hf O O O O Hf Hf Hf O Hf O O O O O Hf O O O O O Hf O Hf Hf O Hf O O O Hf O Hf O O O O O Hf O O O O O O O O Ga Mo Ga O O O Ga Ga O Mo O Mo O O O Mo O O O O O", "tags": "10100011001001011011010010101011010110001111011001101101000110010101100012212221222112122222121212221112112111221111212111212122111122222121112111111111111111111111111111", "positions_angstrom": [[4.837, 8.103, 11.496], [5.356, 6.507, 6.055], [5.492, 1.704, 9.346], [4.18, 5.397, 5.894], [1.628, 4.806, 5.822], [1.114, 8.47, 7.989], [5.073, 2.769, 10.449], [4.477, 5.505, 14.734], [8.049, 5.33, 6.266], [6.78, 2.412, 8.719], [9.434, 0.884, 13.048], [6.089, 2.103, 6.202], [2.906, 4.525, 8.118], [3.005, 3.335, 11.841], [0.042, 10.028, 6.19], [8.652, 3.134, 11.725], [5.407, 4.333, 12.536], [6.75, 5.894, 5.461], [2.989, 5.582, 9.354], [5.534, 9.36, 12.243], [1.043, 8.726, 6.396], [5.47, 7.906, 10.017], [2.514, 9.02, 5.837], [9.442, 9.755, 8.523], [0.372, 1.699, 9.782], [4.476, 9.098, 7.741], [3.243, 8.295, 11.235], [7.927, 3.803, 6.775], [1.833, 9.768, 12.707], [8.487, 1.21, 6.972], [9.662, 4.112, 10.926], [1.733, 1.347, 10.684], [0.017, 8.71, 9.146], [10.468, 4.938, 12.075], [3.513, 2.834, 6.181], [2.644, 1.757, 12.007], [8.629, 1.501, 11.802], [0.571, 7.324, 5.736], [4.574, 1.642, 6.554], [4.758, 7.742, 8.575], [4.423, 3.932, 11.321], [9.504, 1.066, 10.462], [5.625, 0.29, 10.09], [4.111, 0.992, 12.141], [0.358, 5.767, 6.175], [0.217, 3.29, 10.004], [0.87, 9.319, 10.359], [5.62, 6.753, 7.637], [9.351, 6.058, 8.701], [1.741, 5.69, 10.378], [8.878, 5.033, 9.853], [4.083, 9.208, 6.16], [4.226, 5.177, 10.323], [1.288, 5.875, 11.949], [9.804, 0.37, 7.394], [9.706, 7.392, 9.534], [4.896, 7.964, 5.435], [0.142, 5.61, 7.796], [4.504, 1.344, 8.159], [7.06, 1.068, 11.965], [5.023, 6.907, 12.536], [0.369, 1.413, 8.099], [4.37, 0.25, 5.736], [5.508, 5.671, 13.435], [9.456, 5.36, 5.44], [0.816, 7.433, 12.078], [3.315, 7.041, 8.741], [1.708, 8.65, 11.545], [5.597, 0.384, 11.708], [8.207, 6.273, 7.587], [3.06, 4.377, 6.494], [7.349, 2.369, 7.183], [4.923, 5.213, 16.759], [9.835, 4.752, 24.292], [6.339, 7.559, 24.348], [4.683, 4.572, 20.321], [1.089, 8.71, 23.916], [9.837, 10.002, 24.293], [8.086, 3.459, 23.921], [4.272, 0.585, 18.575], [1.087, 7.24, 22.526], [1.086, 4.716, 22.334], [2.836, 4.752, 24.288], [2.382, 5.723, 13.105], [1.231, 5.238, 15.48], [2.837, 0.876, 22.818], [1.994, 3.246, 19.484], [8.089, 8.709, 23.921], [6.334, 2.309, 24.348], [6.336, 0.873, 22.823], [1.087, 3.46, 23.916], [8.085, 1.988, 22.534], [6.429, 0.624, 20.354], [2.838, 6.126, 22.818], [8.111, 9.756, 20.159], [4.596, 9.965, 22.335], [6.262, 5.926, 20.695], [2.838, 7.562, 24.343], [4.592, 4.716, 22.336], [4.588, 3.46, 23.918], [2.798, 0.626, 20.654], [8.136, 2.658, 18.824], [1.013, 4.8, 20.232], [8.088, 7.239, 22.532], [7.913, 8.322, 18.717], [4.651, 8.347, 18.624], [8.086, 4.713, 22.338], [6.162, 2.084, 18.702], [8.191, 4.339, 20.181], [0.014, 9.934, 17.205], [4.59, 7.24, 22.53], [9.835, 0.874, 22.821], [4.309, 2.801, 19.443], [9.195, 0.401, 15.786], [10.053, 3.006, 14.962], [10.014, 3.366, 20.302], [8.086, 9.964, 22.338], [2.823, 7.333, 18.591], [6.336, 4.75, 24.295], [6.3, 8.627, 20.542], [1.043, 6.275, 18.796], [3.982, 10.437, 14.821], [1.086, 9.965, 22.334], [9.617, 7.122, 18.82], [9.84, 7.561, 24.344], [6.314, 7.176, 19.056], [4.591, 8.71, 23.919], [1.085, 1.989, 22.527], [1.216, 9.787, 20.226], [2.821, 8.531, 20.409], [6.321, 6.567, 16.904], [9.796, 0.602, 20.766], [6.338, 6.123, 22.822], [4.588, 1.99, 22.529], [9.836, 6.125, 22.82], [6.338, 10.0, 24.297], [2.838, 10.002, 24.287], [1.114, 0.19, 15.508], [2.835, 2.312, 24.342], [10.005, 8.585, 20.176], [4.587, 9.734, 20.162], [10.401, 3.977, 17.597], [9.838, 2.311, 24.345], [9.773, 5.877, 20.688], [9.941, 8.118, 17.075], [4.581, 5.763, 18.701], [8.96, 5.736, 15.881], [2.871, 5.677, 20.673], [8.07, 5.762, 18.778], [7.508, 6.851, 15.514], [2.436, 9.925, 14.442], [2.686, 6.273, 14.848], [5.692, 3.503, 17.3], [0.988, 0.912, 18.695], [2.774, 2.273, 17.072], [9.74, 1.79, 19.291], [0.138, 1.429, 14.231], [1.875, 1.575, 13.466], [10.234, 4.479, 15.966], [6.393, 3.439, 20.353], [7.426, -0.039, 15.794], [3.176, 6.446, 16.73], [6.689, 0.833, 14.571], [6.948, 5.928, 14.067], [2.81, 1.809, 18.694], [7.385, 8.68, 15.422], [6.675, 0.539, 17.307], [9.096, 0.115, 18.456], [1.643, 8.994, 18.224], [2.413, 8.196, 14.802]]}, "run_times": ["melt and quench of 2 cells with the learned potential PET-MAD, 64 runs (170 atoms): 2,516 to 6,238 s each on 4 vCPUs (AMD EPYC, Intel Xeon).", "r²SCAN relaxation, 128 runs (170 atoms): 104 to 777 s each on 16 vCPUs (AMD EPYC, Intel Xeon).", "HSE06 single point, 4 runs (170 atoms): 717 to 987 s each on 16 vCPUs (AMD EPYC, Intel Xeon)."]}